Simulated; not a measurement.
{"formula": "Cu2Te2O5Cl2", "space_group": "P-4", "property": "electric field gradients and quadrupole couplings", "method": {"name": "r²SCAN+U (U = 3 eV on Cu)", "program": "dft", "known_error": "In our tests on 74 crystals, none a known magnet or with a U, 83 quadrupole couplings lay typically 10% from the measured ones, but small ones can be far off, and in four salts with nearly degenerate d orbitals Fe's Mössbauer splittings were mostly 1.6 to 3 times too large."}, "notes": ["The gradients are for atoms at rest. Vzz is the tensor's principal value of largest size. A coupling is the size of eQVzz/h, for the isotope's tabulated quadrupole moment Q (Stone, IAEA, INDC(NDS)-0833, 2021). A site's number counts its element's sites in the structure's order.", "Spin–orbit coupling is left out, which can move the gradients at and beside Te. In our tests it moved some heavy elements' by next to nothing, and Bi's in Bi₂Se₃ by over half.", "The gradients are those of the magnetic state, whose order, uneven filling of the orbitals or slight distortion can give a site a gradient or an asymmetry that the structure's symmetry forbids. Where it makes a site's atoms differ, the largest is given. An NQR line leaves out the hyperfine field of that order, which would split it.", "The remaining notes are on the crystal's structure and ground state.", "In our tests on ten oxides and oxychlorides of divalent Cu, the gap in r²SCAN with a U missed measured ones by 0.4 eV on average, and was from 1.0 too narrow to 0.4 too wide.", "r²SCAN+U can choose the wrong magnetic order, or give one to a crystal that really has none."], "caution": "The crystal's structure or ground state is in some doubt; see the notes after the results.", "values": {"sites": {"Cu": {"Vzz_1e21_V_per_m2": -12.3, "asymmetry": 0.25, "isotope": "63Cu", "quadrupole_coupling_size_MHz": 65.3, "highest_NQR_line_MHz": 33.0}, "Te": {"Vzz_1e21_V_per_m2": -47.5, "asymmetry": 0.44}, "Cl": {"Vzz_1e21_V_per_m2": 11.7, "asymmetry": 0.27, "isotope": "35Cl", "quadrupole_coupling_size_MHz": 23.1, "highest_NQR_line_MHz": 11.7}, "O1": {"Vzz_1e21_V_per_m2": 12.6, "asymmetry": 0.65, "isotope": "17O", "quadrupole_coupling_size_MHz": 7.8, "highest_NQR_line_MHz": 2.19}, "O2": {"Vzz_1e21_V_per_m2": 11.4, "asymmetry": 0.68, "isotope": "17O", "quadrupole_coupling_size_MHz": 7.08, "highest_NQR_line_MHz": 1.97}, "O3": {"Vzz_1e21_V_per_m2": 9.37, "asymmetry": 0.59, "isotope": "17O", "quadrupole_coupling_size_MHz": 5.8, "highest_NQR_line_MHz": 1.64}}}, "structure": {"cell": {"a": 7.697, "c": 6.335}, "sites": [["Cu", "4h", 0.0426, 0.2273, 0.1549], ["Te", "4h", 0.1448, 0.3251, 0.6389], ["Cl", "4h", 0.2696, 0.405, 0.185], ["O", "2g", 0, 0.5, 0.7724], ["O", "4h", 0.0306, 0.7339, 0.4449], ["O", "4h", 0.0783, 0.1678, 0.857]], "relaxed_in": "r²SCAN+U (U = 3 eV on Cu)", "starting_structure": "a measured one from the Crystallography Open Database"}, "ground_state": {"method": "r²SCAN+U", "program": "dft", "energy_above_hull_meV_per_atom": 0, "magnetic_order": "antiferromagnetic"}, "notes_on_the_results": {"notes": ["By Löwdin's projections, Cu's d orbitals hold 9.30 electrons, and dxy + dx²−y² − (dxz + dyz)/2 − dz² is −0.62, with z along the axis of Vzz. These counts move charge from anions to cations, so they compare only between sites with like neighbours, and to about 0.03 electron. A positive imbalance makes Vzz more positive, but uneven p orbitals, which aren't counted, often outweigh it.", "The remaining notes are on the crystal's structure and ground state.", "The electrons with a U may settle in several states, and this is the lowest that a search found in this cell."]}, "run_times": {"this_property": ["r²SCAN+U single point with electric field gradients (44 atoms, 64 k-points, spin-polarised): 2.0 min on 16 vCPUs (AMD EPYC).", "r²SCAN+U single point (44 atoms, 64 k-points, spin-polarised): 2.8 min on 16 vCPUs (AMD EPYC).", "Together these used 77 vCPU-minutes."]}}